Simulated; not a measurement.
{"formula": "MoRu7", "space_group": "P-6m2", "property": "dilute substitutional solute", "of": {"solute": "Al"}, "method": {"name": "r²SCAN supercell, relaxed in a fixed cell and corrected for its strain", "program": "dft", "known_error": "In pure non-magnetic metals, plain r²SCAN missed 22 measured heats of solution by 0.13 eV on average and up to 0.5, 32 changes of volume by 0.6 Å³ and up to 3.8, with transition metals' the worst, and 18 bindings with a vacancy by 0.07 eV and up to 0.2, and all three heats at saturation were 0.3 to 0.7 eV too high; no compound was checked."}, "notes": ["One atom of Al took the place of one of Ru or Mo in a supercell of 48 atoms that repeats every 9.4 Å, and the atoms were relaxed in the fixed cell. Each of four unlike sites was calculated.", "No site between the atoms was calculated. Each relaxation kept its starting symmetry, so a lower form with less would have been missed. Zero-point motion and the entropy of vibrations are left out.", "An element's sites are numbered in the order in which the structure lists them."], "values": {"replaces": "Ru", "site": ["Ru", "3j", 0.497, 0.503, 0], "heat_of_solution_from_its_element_eV": -0.69, "chemical_potential_of_the_replaced_atom_for_that_heat_from_its_element_eV": -0.02, "heat_of_solution_at_saturation_eV": 0.93, "change_of_volume_Å3_per_solute_atom": 0.7}, "structure": {"cell": {"a": 5.436, "c": 4.293}, "sites": [["Mo", "1a", 0, 0, 0], ["Ru", "1d", "1/3", "2/3", 0.5], ["Ru", "3j", 0.497, 0.503, 0], ["Ru", "3k", 0.8311, 0.1689, 0.5]], "relaxed_in": "r²SCAN", "starting_structure": "an ordered model of a disordered alloy, made by putting other elements into a structure from the Materials Project or the Crystallography Open Database and relaxing it with the learned potential PET-OMat"}, "ground_state": {"method": "r²SCAN", "program": "dft", "energy_above_hull_meV_per_atom": 0, "magnetic_order": "none"}, "notes_on_the_results": {"notes": ["Its heat of solution on Ru2 is −0.69 eV, counted from fcc Al (space group Fm-3m), so dissolving it gives off heat. That is for the growth of the host that favours the solute most, with a chemical potential, counted from the element at 0 K, of −0.02 eV for Ru, in equilibrium with solid MoRu₃ from the Materials Project. It would be −0.62 eV on Ru3, −0.42 eV on Ru1 and −0.25 eV on Mo, in the growth that favours each. So those differences aren't site preferences. In a growth in which the host is poorest in Ru, the Al prefers the site of Ru2 to that of Mo by 0.61 eV. In a growth in which the host is poorest in Mo, the Al prefers the site of Ru2 to that of Mo by 0.42 eV. At saturation the heat on Ru2 is 0.93 eV, with chemical potentials, counted from the elements at 0 K, of −1.59 eV for Al and 0.00 eV for Ru, in equilibrium with solid MoRu₄Al₃ from Alexandria. That heat depends on how stable solid MoRu₄Al₃ really is, for which only a predicted structure was used. The higher that is, the less dissolves.", "Relaxing moves the nearest atoms: 10 Ru by 0.02 Å outwards on average; 2 Mo by 0.04 Å outwards on average. By the cell's stress and the host's bulk modulus, each atom of Al would swell the crystal by 0.7 Å³, or 5% of a mean atom's volume. No moment was put on the solute."]}, "run_times": {"this_property": ["Choice of a supercell: 3 s on 16 vCPUs (AMD EPYC).", "r²SCAN single point, 3 runs (8 atoms, 1,296 k-points): 19 to 24 s each on 4 vCPUs, summing to 65 s.", "r²SCAN single point, 8 runs (48 atoms): from 46 s (3×3×3 k-mesh, spin-polarised) to 4.3 min (6×6×6 k-mesh) on 16 vCPUs (AMD EPYC), summing to 15 min.", "r²SCAN relaxation in a fixed cell, 8 runs (48 atoms, 3×3×3 k-mesh): from 28 s (4 steps) to 62 s (5 steps) on 16 vCPUs (AMD EPYC), summing to 6.5 min.", "Together these used 5.8 vCPU-hours.", "Its runs, timed or not, include those on the perfect crystal, but not any shared ones behind its elements' energies and its competing phases."]}}